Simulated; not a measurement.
{"formula": "Sr5Fe5O14", "space_group": "Pmmm", "property": "Bader charges", "method": {"name": "r²SCAN+U (U = 2.5 eV on Fe), with Bader's analysis of the density", "program": "our DFT code", "known_error": "In our tests on over 100 crystals, our DFT code's and VASP's mean charges of an element differed by 0.01 e in the median, and by about 0.3 e at most, in perchlorates, where our DFT code's match a calculation with all the electrons."}, "notes": ["Sites are numbered by element in the order of the structure's list, and are given only where an element's atoms differ by 0.05 e or more.", "A Bader charge is not an oxidation state: in a salt it's usually smaller, and in an alloy it also counts how the atoms share the space.", "Our own script averages the atoms' charges, and gives any maximum of the density on a bond between two like atoms of a non-metal or metalloid to those atoms.", "Electrons between the atoms, as in an electride, count as an atom's unless the density has a maximum there.", "The remaining notes are on the crystal's structure and ground state.", "r²SCAN+U can choose the wrong magnetic order, or give one to a crystal that really has none."], "caution": "The crystal's structure or ground state is in some doubt; see the notes after the results.", "structure": {"cell": {"a": 3.816, "b": 7.755, "c": 19.467}, "sites": [["Sr", "2m", 0, 0.2344, 0], ["Sr", "4u", 0, 0.2447, 0.2008], ["Sr", "4u", 0, 0.2566, 0.3979], ["Fe", "1d", 0.5, 0, 0.5], ["Fe", "1h", 0.5, 0.5, 0.5], ["Fe", "2s", 0.5, 0, 0.1003], ["Fe", "2s", 0.5, 0, 0.3008], ["Fe", "2t", 0.5, 0.5, 0.104], ["Fe", "2t", 0.5, 0.5, 0.2996], ["O", "1b", 0.5, 0, 0], ["O", "1g", 0, 0.5, 0.5], ["O", "2p", 0.5, 0.2372, 0.5], ["O", "2q", 0, 0, 0.0998], ["O", "2q", 0, 0, 0.3014], ["O", "2r", 0, 0.5, 0.0832], ["O", "2r", 0, 0.5, 0.3007], ["O", "2s", 0.5, 0, 0.198], ["O", "2s", 0.5, 0, 0.4055], ["O", "2t", 0.5, 0.5, 0.1999], ["O", "2t", 0.5, 0.5, 0.4018], ["O", "4v", 0.5, 0.2507, 0.3003], ["O", "4v", 0.5, 0.2592, 0.0939]], "relaxed_in": "r²SCAN+U (U = 2.5 eV on Fe)", "starting_structure": "a calculated one from the Materials Project"}, "values": {"mean_charges_e": {"Sr": 1.62, "Fe": 1.87, "O": -1.25}, "charges_of_unlike_sites_e": {"Fe1": 1.42, "Fe2": 1.96, "Fe3": 1.94, "Fe4": 1.95, "Fe5": 1.83, "Fe6": 1.96, "O1": -1.21, "O2": -1.23, "O3": -1.27, "O4": -1.24, "O5": -1.23, "O6": -1.26, "O7": -1.22, "O8": -1.28, "O9": -1.28, "O10": -1.27, "O11": -1.23, "O12": -1.24, "O13": -1.25}, "mean_basin_volumes_Å3": {"Sr": 15.4, "Fe": 7.7, "O": 12.3}}, "ground_state": {"method": "r²SCAN+U", "program": "our DFT code", "energy_above_hull_meV_per_atom": 20, "magnetic_order": "ferrimagnetic"}, "notes_on_the_results": {"notes": ["The remaining notes are on the crystal's structure and ground state.", "The crystal comes out as a metal with its U, which suits insulators: a U favours moments, and an order of charges or orbitals that would open a gap can be missed."]}, "run_times": {"this_property": ["Our DFT code, r²SCAN+U single point with Bader charges (48 atoms, 160 k-points, spin-polarised): 3.0 min on 16 vCPUs (AMD EPYC)."]}}